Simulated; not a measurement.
{"formula": "MgTiO3", "space_group": "P-1", "property": "Bader charges", "method": {"name": "r²SCAN, with Bader's analysis of the density", "program": "our DFT code", "known_error": "In our tests on over 100 crystals, our DFT code's and VASP's mean charges of an element differed by 0.01 e in the median, and by about 0.3 e at most, in perchlorates, where our DFT code's match a calculation with all the electrons."}, "notes": ["Sites are numbered by element in the order of the structure's list, and are given only where an element's atoms differ by 0.05 e or more.", "A Bader charge is not an oxidation state: in a salt it's usually smaller, and in an alloy it also counts how the atoms share the space.", "Our own script averages the atoms' charges, and gives any maximum of the density on a bond between two like atoms of a non-metal or metalloid to those atoms.", "The remaining notes are on the crystal's structure and ground state.", "In a wide-gap oxide of Ti, V, Nb, Ta, Mo or W, the gap in r²SCAN is typically 0 to 15% below the measured edge of absorption, by our tests."], "caution": "The crystal's structure or ground state is in some doubt; see the notes after the results.", "structure": {"cell": {"a": 5.421, "b": 5.466, "c": 5.714, "alpha": 64.89, "beta": 70.92, "gamma": 71.89}, "sites": [["Mg", "2i", 0.0772, 0.451, 0.2457], ["Ti", "2i", 0.4127, 0.7496, 0.5756], ["O", "2i", 0.1643, 0.6852, 0.8716], ["O", "2i", 0.267, 0.5415, 0.4539], ["O", "2i", 0.3466, 0.1049, 0.3417]], "relaxed_in": "r²SCAN", "starting_structure": "a calculated one from the Alexandria database"}, "values": {"mean_charges_e": {"Mg": 1.76, "Ti": 2.27, "O": -1.34}, "charges_of_unlike_sites_e": {"O1": -1.32, "O2": -1.42, "O3": -1.28}, "mean_basin_volumes_Å3": {"Mg": 5.1, "Ti": 7.8, "O": 18.6}}, "ground_state": {"method": "r²SCAN", "program": "our DFT code", "energy_above_hull_meV_per_atom": 134, "magnetic_order": "none"}, "notes_on_the_results": {"notes": ["The basins leave out 3% of the cell, where the density is under 0.001 electrons per bohr³.", "The remaining notes are on the crystal's structure and ground state.", "The crystal lies 134 meV per atom above another structure of this formula, a measured one (COD 9003758) in space group R-3."]}, "run_times": {"this_property": ["Our DFT code, r²SCAN single point with Bader charges (10 atoms, 252 k-points): 8 s on 16 vCPUs (AMD EPYC)."]}}